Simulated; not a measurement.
{"formula": "Na3In3TcO8", "space_group": "R-3m", "property": "band gap", "method": {"name": "HSE06, without phonons or spin–orbit coupling", "program": "dft", "known_error": "In our one test on a magnet of a 4d or 5d metal HSE06's gap was about 2 eV wider than the measured one, and in 44 magnetic insulators of 3d metals it missed by 0.7 eV on average."}, "notes": ["Whether the gap is direct is judged in the zone of the magnetic cell, which is twice as large as the crystal's primitive cell and folds its bands.", "Excitations within a partly filled d shell can absorb light far below this gap.", "HSE06 with spin–orbit coupling isn't set up here for magnets.", "Spin–orbit coupling, which is left out, may change this gap.", "The remaining notes are on the crystal's structure and ground state.", "r²SCAN can choose the wrong magnetic order, or give one to a crystal that really has none."], "structure": {"cell": {"a": 6.427, "c": 16.348}, "sites": [["Na", "9d", 0.5, 0, 0.5], ["In", "9e", 0.5, 0, 0], ["Tc", "3a", 0, 0, 0], ["O", "6c", 0, 0, 0.2632], ["O", "18h", 0.155, 0.845, 0.0665]], "relaxed_in": "r²SCAN", "starting_structure": "a calculated one from the Alexandria database"}, "values": {"band_gap_eV": 2.93, "gap_type": "direct", "least_direct_gap_eV": 2.93, "band_gap_with_spin_orbit_eV": null}, "ground_state": {"method": "r²SCAN", "program": "dft", "energy_above_hull_meV_per_atom": 20, "band_gap_eV": 1.77, "magnetic_order": "antiferromagnetic"}, "run_times": {"this_property": ["HSE06 single point with band energies (30 atoms, 24 k-points, bands at 5 k-points, spin-polarised): 57 s on 16 vCPUs (AMD EPYC)."]}}